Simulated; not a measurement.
{"formula": "SrMg6Ge2", "space_group": "P4/mmm", "property": "orbital make-up of the electronic states", "method": {"name": "r²SCAN, with Löwdin's projections of the states", "program": "our DFT code", "known_error": "In our tests on 61 crystals, our DFT code and VASP agreed within 0.05 eV on a centre and 1 point on a share nine times in ten, but another choice of orbitals often changes a share by 10 to 60% of itself, and typically moves a centre by 0.1 eV, or by 0.3 for an early metal's d and 0.7 for a metal's p."}, "notes": ["Our DFT code projects the states on free atoms' orbitals, made orthogonal by Löwdin's method, and our own script averages over energy, so counts and shares are approximate.", "A shell's centre is the mean energy of the middle 80% of its filled states, over all its element's atoms, and its marks are the means around their 10% and 90% points. Its count includes its share of the bonds, so a formally empty shell has one too.", "Energies are from the Fermi level, and states are counted down to −17 eV. A shell may have gaps between its marks, so its centre is a mean and needn't be a level. Weight in a distant band can pull a mark far out, and the centre too.", "Densities of states are of both spins, and are converged to about 5%, except beside narrow peaks and in dips. Those at the Fermi level are averaged over about 0.1 eV, so beside a steep edge they take in its tail.", "The empty d shell of Sr is projected on for the shares, and not for the counts.", "The d shell of Sr is wide enough to take in part of the neighbours' states, so its weight at the Fermi level can be too high."], "caution": "Some of these results are doubtful; see the notes after them.", "structure": {"cell": {"a": 4.468, "c": 10.418}, "sites": [["Sr", "1a", 0, 0, 0], ["Mg", "1b", 0, 0, 0.5], ["Mg", "1d", 0.5, 0.5, 0.5], ["Mg", "4i", 0, 0.5, 0.2803], ["Ge", "2h", 0.5, 0.5, 0.1269]], "relaxed_in": "r²SCAN", "starting_structure": "a calculated one from the Alexandria database"}, "values": {"filled_shells": {"Ge 4s": {"electrons_per_atom": 1.7, "centre_eV": -8.46, "lower_mark_eV": -9.9, "upper_mark_eV": -3.6}, "Ge 4p": {"electrons_per_atom": 4.0, "centre_eV": -2.45, "lower_mark_eV": -5.0, "upper_mark_eV": -0.8}}, "states_at_the_fermi_level_per_eV_per_atom": 0.3, "mean_states_per_eV_per_atom_in_ranges_from_the_fermi_level": {"−1.5 to 0 eV": 0.36, "−0.3 to 0 eV": 0.28, "0 to 0.3 eV": 0.31, "0 to 1.5 eV": 0.38}, "shares_at_the_fermi_level_percent": {"Ge 4p": 25, "Sr 4d": 11, "Ge 4s": 4, "the rest": 60}, "states_at_the_fermi_level_per_eV_per_atom_of_its_element": {"Sr 4d": 0.29, "Ge 4s": 0.051, "Ge 4p": 0.34}}, "ground_state": {"method": "r²SCAN", "program": "our DFT code", "energy_above_hull_meV_per_atom": 51, "magnetic_order": "none"}, "notes_on_the_results": {"notes": ["Within 1.5 eV of the Fermi level the density of states, per eV and atom and averaged over about 0.1 eV, is highest (0.55) at the lower end of that range. Within 1.5 eV of the Fermi level it is lowest (0.28) at −0.05 eV.", "The rest of the states lies in shells that aren't named, such as most elements' outer s, or in no orbital, as between the atoms. At the Fermi level it is so large that the named shells are a poor description. Most metals' empty p shells aren't projected on, so their neighbours' counts and shares take in part of that weight."]}, "run_times": {"this_property": ["Our DFT code, r²SCAN single point with density of states, 2 runs (9 atoms, 256 k-points, 1,575-point k-mesh for the density of states): 13 to 14 s each on 16 vCPUs (AMD EPYC).", "Of these, the runs added for the analysis of the shells (methods run: r²SCAN) used 3.7 vCPU-minutes.", "Of these, the runs added for the analysis of the Fermi level (methods run: r²SCAN) used 3.5 vCPU-minutes.", "A calculation may also rest on runs that weren't added for it."]}}